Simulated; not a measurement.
{"formula": "MgTiNiRh", "space_group": "F-43m", "property": "orbital make-up of the electronic states", "method": {"name": "r²SCAN, with Löwdin's projections of the states", "program": "our DFT code", "known_error": "In our tests on 61 crystals, our DFT code and VASP agreed within 0.05 eV on a centre and 1 point on a share nine times in ten, but another choice of orbitals often changes a share by 10 to 60% of itself, and typically moves a centre by 0.1 eV, or by 0.3 for an early metal's d and 0.7 for a metal's p."}, "notes": ["Our DFT code projects the states on free atoms' orbitals, made orthogonal by Löwdin's method, and our own script averages over energy, so counts and shares are approximate.", "A shell's centre is the mean energy of the middle 80% of its filled states, over all its element's atoms, and its marks are the means around their 10% and 90% points. Its count includes its share of the bonds, so a formally empty shell has one too.", "Energies are from the Fermi level, and states are counted down to −12 eV, or −17 for Ti 3d. A shell may have gaps between its marks, so its centre is a mean and needn't be a level. Weight in a distant band can pull a mark far out, and the centre too.", "Densities of states are of both spins, and are converged to about 5%, except beside narrow peaks and in dips. Those at the Fermi level are averaged over about 0.1 eV, so beside a steep edge they take in its tail.", "The rest of the states lies in shells that aren't named, such as most elements' outer s, or in no orbital, as between the atoms. Most metals' empty p shells aren't projected on, so their neighbours' counts and shares take in part of that weight."], "caution": "The crystal's structure or ground state is in some doubt; see the notes after the results.", "structure": {"cell": {"a": 6.073}, "sites": [["Mg", "4a", 0, 0, 0], ["Ti", "4b", 0.5, 0.5, 0.5], ["Ni", "4c", 0.25, 0.25, 0.25], ["Rh", "4d", 0.75, 0.75, 0.75]], "relaxed_in": "r²SCAN", "starting_structure": "a calculated one from the Alexandria database"}, "values": {"filled_shells": {"Ti 3d": {"electrons_per_atom": 2.9, "centre_eV": -2.5, "lower_mark_eV": -4.4, "upper_mark_eV": -0.4}, "Ni 3d": {"electrons_per_atom": 8.9, "centre_eV": -2.27, "lower_mark_eV": -3.5, "upper_mark_eV": -1.4}, "Rh 4d": {"electrons_per_atom": 8.5, "centre_eV": -3.21, "lower_mark_eV": -4.4, "upper_mark_eV": -1.8}}, "states_at_the_fermi_level_per_eV_per_atom": 0.72, "mean_states_per_eV_per_atom_in_ranges_from_the_fermi_level": {"−1.5 to 0 eV": 0.48, "−0.3 to 0 eV": 0.58, "0 to 0.3 eV": 0.81, "0 to 1.5 eV": 0.88}, "shares_at_the_fermi_level_percent": {"Ti 3d": 32, "Ni 3d": 30, "Rh 4d": 16, "the rest": 22}, "states_at_the_fermi_level_per_eV_per_atom_of_its_element": {"Ti 3d": 0.93, "Ni 3d": 0.86, "Rh 4d": 0.45}}, "ground_state": {"method": "r²SCAN", "program": "our DFT code", "energy_above_hull_meV_per_atom": 76, "magnetic_order": "ferromagnetic"}, "notes_on_the_results": {"notes": ["Within 1.5 eV of the Fermi level the density of states, per eV and atom and averaged over about 0.1 eV, is highest (2.23) at the upper end of that range. Within 1.5 eV of the Fermi level it is lowest (0.23) at −0.60 eV.", "The remaining notes are on the crystal's structure and ground state.", "DFT often gives a metal weak moments that the real one lacks, so this one's may not be real."]}, "run_times": {"this_property": ["Our DFT code, r²SCAN single point with density of states (4 atoms, 10×10×10 k-mesh, 19×19×19 k-mesh for the density of states, spin-polarised): 49 s on 4 vCPUs (AMD EPYC)."]}}